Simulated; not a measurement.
{"formula": "MnRuRhAl", "space_group": "F-43m", "property": "orbital make-up of the electronic states", "method": {"name": "r²SCAN, with Löwdin's projections of the states", "program": "our DFT code", "known_error": "In our tests on 61 crystals, our DFT code and VASP agreed within 0.05 eV on a centre and 1 point on a share nine times in ten, but another choice of orbitals often changes a share by 10 to 60% of itself, and typically moves a centre by 0.1 eV, or by 0.3 for an early metal's d and 0.7 for a metal's p."}, "notes": ["Our DFT code projects the states on free atoms' orbitals, made orthogonal by Löwdin's method, and our own script averages over energy, so counts and shares are approximate.", "A shell's centre is the mean energy of the middle 80% of its filled states, over all its element's atoms, and its marks are the means around their 10% and 90% points. Its count includes its share of the bonds, so a formally empty shell has one too.", "Energies are from the Fermi level, and states are counted down to −12 eV, or −17 for Al 3p. A shell may have gaps between its marks, so its centre is a mean and needn't be a level. Weight in a distant band can pull a mark far out, and the centre too.", "Densities of states are of both spins, and are converged to about 5%, except beside narrow peaks and in dips. Those at the Fermi level are averaged over about 0.1 eV, so beside a steep edge they take in its tail.", "The rest of the states lies in shells that aren't named, such as most elements' outer s, or in no orbital, as between the atoms. Most metals' empty p shells aren't projected on, so their neighbours' counts and shares take in part of that weight.", "The remaining notes are on the crystal's structure and ground state.", "r²SCAN can give a metal moments that are too large, or that the real one lacks, and can choose the wrong order."], "caution": "The crystal's structure or ground state is in some doubt; see the notes after the results.", "structure": {"cell": {"a": 5.982}, "sites": [["Mn", "4a", 0, 0, 0], ["Ru", "4c", 0.25, 0.25, 0.25], ["Rh", "4d", 0.75, 0.75, 0.75], ["Al", "4b", 0.5, 0.5, 0.5]], "relaxed_in": "r²SCAN", "starting_structure": "a calculated one from the Alexandria database"}, "values": {"filled_shells": {"Mn 3d": {"electrons_per_atom": 5.5, "centre_eV": -2.81, "lower_mark_eV": -4.7, "upper_mark_eV": -1.0}, "Ru 4d": {"electrons_per_atom": 7.6, "centre_eV": -2.43, "lower_mark_eV": -4.8, "upper_mark_eV": -0.8}, "Rh 4d": {"electrons_per_atom": 8.4, "centre_eV": -2.97, "lower_mark_eV": -4.9, "upper_mark_eV": -1.1}, "Al 3p": {"electrons_per_atom": 2.2, "centre_eV": -3.64, "lower_mark_eV": -5.9, "upper_mark_eV": -1.1}}, "states_at_the_fermi_level_per_eV_per_atom": 0.47, "mean_states_per_eV_per_atom_in_ranges_from_the_fermi_level": {"−1.5 to 0 eV": 0.93, "−0.3 to 0 eV": 0.49, "0 to 0.3 eV": 0.44, "0 to 1.5 eV": 0.41}, "shares_at_the_fermi_level_percent": {"Ru 4d": 41, "Mn 3d": 24, "Rh 4d": 23, "Al 3p": 6, "the rest": 6}, "states_at_the_fermi_level_per_eV_per_atom_of_its_element": {"Mn 3d": 0.45, "Ru 4d": 0.77, "Rh 4d": 0.43, "Al 3p": 0.11}}, "ground_state": {"method": "r²SCAN", "program": "our DFT code", "energy_above_hull_meV_per_atom": 8, "magnetic_order": "antiferromagnetic"}, "notes_on_the_results": {"notes": ["Within 1.5 eV of the Fermi level the density of states, per eV and atom and averaged over about 0.1 eV, is highest (1.88) at the lower end of that range. Within 1.5 eV of the Fermi level it is lowest (0.22) at +0.90 eV.", "The remaining notes are on the crystal's structure and ground state.", "In its magnetic order, a distortion shifts atoms by up to 0.01 Å, which is averaged out in the structure that is given."]}, "run_times": {"this_property": ["Our DFT code, r²SCAN single point with density of states (8 atoms, 10×10×10 k-mesh, 18×18×18 k-mesh for the density of states, spin-polarised): 65 s on 16 vCPUs (AMD EPYC)."]}}